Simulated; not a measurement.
{"property": "XPS core-level shifts at a defect", "host": "wurtzite AlN", "formula": "AlN", "space_group": "P6_3mc", "defect": "Sc on a site of Al next to an interstitial N", "symbol": "Sc_Al–N_i(-1)", "charge": -1, "series": ["Core-level shifts of Sc in wurtzite AlN", "Core-level shifts of the host's atoms around a guest on a site of Al next to an interstitial N in wurtzite AlN"], "method": "Every value is calculated by DFT, and not measured, in the plane-wave PAW program VASP 6.6.1. The cell has 160 sites, on a lattice from r²SCAN in our DFT code, with one mean-value k-point, a cutoff of 410 eV and the PAW files Al_GW, N and Sc_sv. The start is the lowest state of this charge in an earlier search of many sites, shapes and spins, in r²SCAN and HSE06. Its relaxation is in the meta-GGA r²SCAN, as a closed shell. That state's bonds, charges and core levels are used to choose at most three atoms, within 5.5 Å of the defect. On that structure, r²SCAN, the screened hybrid HSE06 and the GGA PBEsol give each one's binding energy as the difference of two total energies (ΔSCF), without and with a whole core hole. Its electron leaves the cell, the valence electrons relax, and the atoms and the other core electrons are held. The hole has no spin, and there is no spin–orbit coupling. Such an energy holds a constant of the PAW file, so only its shift is given, from a reference in the same supercell. Our own code aligns each cell with the perfect one by its far atoms' core levels, and takes out the potential of a charged defect's images, as Kumagai and Oba's point charges (Phys. Rev. B 89, 195205) in the crystal's calculated static permittivity. Bader charges are from critic2, with the smooth valence density summed in the whole density's basins, so they can differ from all-electron ones. The warm-ups start from neutral atoms' density, which in a charged cell draws a harmless warning from VASP's mixer (BRMIX).", "definitions": "A positive shift is to a higher binding energy. It's that between two peaks of one sample, with one Fermi level, in the limit of few defects. A defect that moves the Fermi level also moves all the peaks together, which isn't counted. A charged defect's own potential is counted, with no screening by free carriers or by a nearby defect of the other sign. The initial-state part is from the Kohn–Sham core level in the ground state, and the screening part is the rest, which is negative where the electrons screen the hole better than at the reference. The final state is the one that an SCF with a closed shell reached, and there are no satellites, widths or intensities. Few atoms lie beside a dilute defect, so a shift doesn't show that its peak could be seen. A small v is a vacancy.", "lab_check": "This method missed its lab check, whose mark was a mean miss of 25%. On 36 shifts of a host's atom with one or two known bonds changed, r²SCAN's mean miss was 0.63 eV, or 56% of the measured shifts' mean size (59% in HSE06 and 52% in PBEsol). Of the 34 that were measured at 0.3 eV or more, it gave 33 the right sign and 1 almost no shift, but it gave the smaller shift of Si–H in silicon the wrong sign. All are lines of O, C, Si, Ge or As, so no metal's line was checked, and none was measured at a lone defect in a bulk crystal. They are of the same bond at a surface, at an interface or in a film, where its strain, screening and charge differ. Our shift was too large in 13 of the 14 where our defect was charged (mostly O–H), and too small in 15 of the 22 where it was neutral. On 6 shifts between two forms of a guest, mostly in heavily doped or implanted samples, r²SCAN's mean miss was 2.55 eV (89%), with every sign right. Most of that miss is from two shifts in SiO₂ between forms of opposite charge, which it made about 2.5 times too large.", "known_error": "In our tests in r²SCAN, a cell about twice as large moved 35 shifts at 16 charged defects by a mean 0.02 eV (1.5% of their mean size) and at most 0.08, and 12 shifts at 6 neutral ones by a mean 0.04 eV (6%) and at most 0.15, at a deep defect in silicon. A cutoff of 600 eV with harder PAW files for the light elements moved 20 shifts by a mean 0.01 eV (0.7%). Like atoms' core levels in the perfect cells differ by up to 0.04 eV, and mostly by under 0.01, so a shift of under 0.1 eV means little. Searching 61 defects again, with three times the random moves, found a lower state at 7 of their 183 stable charges (4%).", "notes": ["In our tests on a few gas molecules, the frozen core of this PAW file for Al put two Al 2p shifts a mean 0.15 eV (12%) off all-electron ΔSCF's in PySCF."], "lines": [{"line": "Sc 2p", "atom": "Sc2", "which": "the defect's own Sc", "neighbours_in_r²SCAN": "5 N at 2.05 to 2.11 Å", "Bader_charge_in_r²SCAN_e": 1.82, "against": "the line of Sc_Al(0) in the same crystal", "shift_eV": {"r²SCAN": -1.3, "HSE06": -1.35, "PBEsol": -1.24}, "agreement_between_methods": "The three methods agree on the sign. They span 0.11 eV, or 8% of their mean size.", "parts_in_r²SCAN_eV": {"initial_state": -1.23, "screening": -0.07}, "alignment_and_images_included_in_r²SCAN_eV": -0.38, "reference_sites_in_r²SCAN": [{"neighbours": "4 N at 2.04 to 2.08 Å", "Bader_charge_e": 1.85}]}, {"line": "N 1s", "atom": "N1", "which": "part of the defect itself, on no site of N's own or sharing one", "neighbours_in_r²SCAN": "1 N at 1.49 Å, 2 Al at 1.76 to 1.88 Å and 1 Sc at 2.05 Å", "Bader_charge_in_r²SCAN_e": -1.48, "against": "the line of N in the perfect crystal", "shift_eV": {"r²SCAN": -0.8, "HSE06": -0.79, "PBEsol": -0.67}, "agreement_between_methods": "The three methods agree on the sign. They span 0.13 eV, or 17% of their mean size.", "parts_in_r²SCAN_eV": {"initial_state": -0.72, "screening": -0.08}, "alignment_and_images_included_in_r²SCAN_eV": -0.36, "reference_sites_in_r²SCAN": [{"neighbours": "4 Al at 1.89 to 1.90 Å", "Bader_charge_e": -2.4}]}, {"line": "Al 2p", "atom": "Al5", "which": "the Al whose bonds the defect changes most, or one of several such, which is on or near a site of its own, 1.9 Å from the nearest part of the defect", "neighbours_in_r²SCAN": "5 N at 1.88 to 1.93 Å", "Bader_charge_in_r²SCAN_e": 2.42, "against": "the line of Al in the perfect crystal", "shift_eV": {"r²SCAN": -0.83, "HSE06": -0.85, "PBEsol": -0.82}, "agreement_between_methods": "The three methods agree on the sign. They span 0.03 eV, or 4% of their mean size.", "parts_in_r²SCAN_eV": {"initial_state": -0.78, "screening": -0.05}, "alignment_and_images_included_in_r²SCAN_eV": -0.35, "reference_sites_in_r²SCAN": [{"neighbours": "4 N at 1.89 to 1.90 Å", "Bader_charge_e": 2.4}]}], "structure_in_r²SCAN": {"shape": "One Sc lies on a 4-fold site of Al, with 5 N at 2.05 to 2.11 Å. One N lies 0.79 Å from a 4-fold site of N, with 1 N at 1.49 Å, 2 Al at 1.76 to 1.88 Å and 1 Sc at 2.05 Å. Those two atoms are 2.05 Å apart. Of the host's other atoms, these have drawn apart: Al–N from 1.89 to 2.91 Å.", "largest_force_eV_per_Å": 0.02, "triplet_above_the_closed_shell_at_this_structure_and_k_point_eV": 4.18, "nearest_and_most_shifted_atoms": {"columns": "atom, x, y and z (Å from the defect's middle), Bader charge (e), and initial-state shift (eV; Al 2p, N 1s and Sc 2p) from its own site in the perfect crystal, or for one of the defect's own atoms from its reference", "rows": ["N1 0.287 -0.264 0.951 -1.48 -0.72", "Sc2 -0.287 0.264 -0.950 +1.82 -1.23", "N3 -0.451 1.025 0.950 -1.48 -0.72", "Al4 -0.242 -1.783 1.672 +2.39 -0.99", "Al5 1.307 1.184 1.584 +2.42 -0.78", "N6 1.429 1.257 -1.530 -2.27 -0.92", "N7 -2.041 1.259 -1.549 -2.29 -1.06", "N8 -0.306 -1.758 -1.545 -2.29 -1.06", "N9 1.331 -2.591 1.037 -2.38 -0.76", "N10 2.926 0.289 1.034 -2.39 -0.87", "Al11 2.786 -1.515 1.599 +2.40 -0.35", "Al12 -2.029 1.328 1.673 +2.39 -1.00", "N13 -0.299 0.258 -3.892 -2.40 -0.06", "N14 -0.310 -1.582 3.546 -2.40 -0.32", "Al15 1.255 -2.480 -0.851 +2.40 -0.56", "Al16 1.296 1.182 -3.379 +2.40 -0.43", "N17 1.345 3.037 1.033 -2.39 -0.86"]}, "references": {"Sc_Al(0)": "One Sc lies on a 4-fold site of Al, with 4 N at 2.04 to 2.08 Å."}, "primitive_cell_Å": ["3.1071 0.0000 0.0000", "-1.5536 2.6908 0.0000", "0.0000 0.0000 4.9789"], "supercell_matrix": [[-4, 0, 0], [1, -2, 2], [2, 5, 0]], "nearest_image_Å": 12.4}, "run_times": ["r²SCAN relaxation in VASP, with core levels and a triplet's single point, 2 runs (160 to 161 atoms): 380 to 415 s each on 16 vCPUs (AMD EPYC, Intel Xeon).", "r²SCAN relaxation of the perfect cell in VASP, with core levels (160 atoms): 205 s on 16 vCPUs (AMD EPYC).", "r²SCAN single point in VASP, and its Bader charges in critic2, 3 runs (160 to 161 atoms): 211 to 268 s each on 16 vCPUs (AMD EPYC, Intel Xeon).", "r²SCAN single points without a core hole and with each, in VASP, from a semilocal warm-up, 4 runs (160 to 161 atoms): 252 to 920 s each on 16 vCPUs (AMD EPYC, Intel Xeon).", "HSE06 single point without a core hole, in VASP, from a semilocal warm-up, 3 runs (160 to 161 atoms): 576 to 629 s each on 16 vCPUs (AMD EPYC, Intel Xeon).", "HSE06 single point with a core hole, in VASP, from a semilocal warm-up, 6 runs (160 to 161 atoms): 383 to 1,805 s each on 16 vCPUs (AMD EPYC, Intel Xeon).", "PBEsol single points without a core hole and with each, in VASP, from a semilocal warm-up, 4 runs (160 to 161 atoms): 89 to 461 s each on 16 vCPUs (AMD EPYC, Intel Xeon).", "PBEsol single point without a core hole, in VASP, from a semilocal warm-up (160 atoms): 59 s on 16 vCPUs (Intel Xeon)."]}